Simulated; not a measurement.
{"formula": "LaSc3Zn2", "space_group": "P4/mmm", "property": "magnetic ordering temperature, exchange couplings and magnons", "method": {"name": "r²SCAN linear response, with a classical Monte Carlo", "program": "The DFT code and UppASD 6.0.2"}, "notes": ["The spins are turned slightly, with all the electrons free to relax, and the energy is mapped on E = −Σ J e·e over pairs of unit vectors, so a positive J favours parallel spins.", "The response is on a k-mesh of 675 points, with 132 empty bands and a smearing of 0.1 eV.", "The Curie–Weiss temperature is much rougher than an ordering temperature, and can have the wrong sign where couplings compete.", "A coupling's neighbours are the number of such pairs that an atom of its first site has, on average.", "An element's sites are numbered as they come in the structure."], "caution": "Some of these results are doubtful; see the notes after them.", "structure": {"cell": {"a": 3.386, "c": 11.725}, "sites": [["La", "1a", 0, 0, 0], ["Sc", "1d", 0.5, 0.5, 0.5], ["Sc", "2h", 0.5, 0.5, 0.221], ["Zn", "2g", 0, 0, 0.3596]], "relaxed_in": "r²SCAN", "starting_structure": "a calculated one from the Alexandria database"}, "values": {"neel_temperature_K": 193, "mean_field_temperature_K": 245, "curie_weiss_temperature_K": -82, "model_keeps_the_order": true, "magnon_bandwidth_meV": 358, "fastest_magnon_speed_km_per_s": 92, "mean_spins_with_what_they_induce_μB": {"Sc2": 0.54}, "chief_couplings": [{"pair": "Sc2–Sc2", "distance_Å": 3.39, "neighbours": 4, "spins": "parallel", "J_meV": 4.11}, {"pair": "Sc2–Sc2", "distance_Å": 4.79, "neighbours": 4, "spins": "parallel", "J_meV": -2.54}, {"pair": "Sc2–Sc2", "distance_Å": 6.19, "neighbours": 4, "spins": "opposed", "J_meV": -5.9}, {"pair": "Sc2–Sc2", "distance_Å": 6.77, "neighbours": 4, "spins": "parallel", "J_meV": 1.43}, {"pair": "Sc2–Sc2", "distance_Å": 7.06, "neighbours": 4, "spins": "opposed", "J_meV": -6.08}, {"pair": "Sc2–Sc2", "distance_Å": 7.57, "neighbours": 8, "spins": "parallel", "J_meV": 1.05}, {"pair": "Sc2–Sc2", "distance_Å": 9.42, "neighbours": 4, "spins": "parallel", "J_meV": 0.52}, {"pair": "Sc2–Sc2", "distance_Å": 11.4, "neighbours": 4, "spins": "opposed", "J_meV": -1.49}]}, "ground_state": {"method": "r²SCAN", "program": "dft", "energy_above_hull_meV_per_atom": 46, "magnetic_order": "antiferromagnetic"}, "notes_on_the_results": {"notes": ["With all its spins parallel, the crystal lies 16 meV per spin above this order in r²SCAN, which is far less than in the model. So its spins don't follow the model, and none of these values can be relied on.", "In this calculation it is a metal.", "All of one atom's couplings add up to: Sc2 +63.5 meV. In such a sum each counts as positive where it favours this order. The model fades them out between 7 and 14 Å, and each sum is of the faded ones, though the chief couplings are given whole. In the model, parallel spins lie 42 meV per spin above this order, with the structure held.", "In the model this order is stable against every small turn, so no spiral, canting or other order lies lower.", "Moments this small change their size as they turn, which the model leaves out, so the temperatures may be wrong by a factor of two or more.", "The magnons are from linear spin-wave theory without anisotropy. The higher magnons would be broadened by the electrons' spin flips. The model holds these small moments at a fixed size, so its magnons may be far off.", "The remaining notes are on the crystal's structure and ground state.", "Only some starts reach its moments, and DFT often gives such a metal moments that the real one lacks, so this one's may not be real."]}, "run_times": {"this_property": ["r²SCAN single point (12 atoms, 64 k-points, spin-polarised, light settings): 20 s on 4 vCPUs (AMD EPYC).", "r²SCAN single point with exchange couplings (12 atoms, 675 k-points, spin-polarised): 59 min on 16 vCPUs (AMD EPYC).", "UppASD, classical Heisenberg Monte Carlo temperature scan with the model's ground state and spin waves (4 spins and 376 couplings per cell, supercells of some thousands of spins): 39 s on 16 vCPUs (AMD EPYC).", "Together these used 16 vCPU-hours."]}}